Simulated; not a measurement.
{"formula": "La2ZnTi2O8", "space_group": "P-4m2", "property": "spin–orbit splittings at the band edges", "method": {"name": "r²SCAN with spin–orbit coupling", "program": "dft", "known_error": "In our tests on 11 semiconductors with no atom heavier than tellurium, r²SCAN's split-off energies were typically 5% under the measured ones (in Carrier and Wei, arXiv:cond-mat/0403409), while its gaps are usually too narrow, and its spin splittings have had only one test against measurement (Sakano et al., arXiv:1205.3005)."}, "notes": ["The bands, and so the gap, were made self-consistent with spin–orbit coupling, with no atom moved.", "Coordinates of k are in the reciprocal axes of the conventional cell.", "The remaining notes are on the crystal's structure and ground state.", "The gap in r²SCAN is typically 20 to 30% too narrow, by our tests."], "structure": {"cell": {"a": 3.69, "c": 12.695}, "sites": [["La", "2g", 0, 0.5, 0.3844], ["Zn", "1a", 0, 0, 0], ["Ti", "2g", 0, 0.5, 0.7942], ["O", "2e", 0, 0, 0.2454], ["O", "2f", 0.5, 0.5, 0.2502], ["O", "2g", 0, 0.5, 0.5741], ["O", "2g", 0, 0.5, 0.9353]], "relaxed_in": "r²SCAN", "starting_structure": "a calculated one from the Materials Project"}, "values": {"r²SCAN_gap_without_the_coupling_eV": 2.74, "r²SCAN_gap_with_the_coupling_eV": 2.74, "valence_top_at": "near k = (0.5, 0.5, 0.06)", "conduction_bottom_at": "Z", "valence_spin_splitting_meV": 0, "conduction_spin_splitting_meV": 0}, "ground_state": {"method": "r²SCAN", "program": "dft", "energy_above_hull_meV_per_atom": 90, "magnetic_order": "none"}, "notes_on_the_results": {"notes": ["Without the coupling, neither edge is a threefold level that lies clear of the other bands, so no split-off energy is given.", "Spins at the valence edge: the band's two branches lie within 1 meV of each other. At M the level is fourfold, or nearly, so no one linear coefficient describes it.", "Spins at the conduction edge: the band's two branches lie within 1 meV of each other. At Z the level is fourfold, or nearly, so no one linear coefficient describes it."]}, "run_times": {"this_property": ["r²SCAN+SOC single point with band energies (13 atoms, 50 k-points, with a search for the band edges over many further k-points): 28 s on 16 vCPUs (AMD EPYC)."]}}